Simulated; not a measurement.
{"formula": "Ba2SrRuO6", "space_group": "I4/m", "property": "relaxed structure and formation energy", "method": {"name": "r²SCAN", "program": "dft", "known_error": "On oxides and halides in our tests, it missed measured formation enthalpies by 0.07 eV per atom and volumes by 1% on average. Its competing phases and elements may have used any of our builds. Put on one zero, their energies agreed within 0.13 meV per atom in nine of ten, but about one magnetic run in fifty ended in another state."}, "notes": ["A learned potential took the relaxation's first steps, and DFT finished it. No distortion of lower symmetry was looked for, except any that an order of spins or orbitals brings, so the crystal may be unstable against one.", "The hull is built from a list of measured and predicted phases of these elements, in the same method. Most of those were relaxed by a learned potential and then loosely by DFT, which in a few left the potential's cell as it was.", "In our tests the cohesive energies of 22 transition metals missed by 0.4 eV per atom on average, and a compound carries its elements' errors in proportion.", "The states at the Fermi level are averaged over about 0.1 eV.", "A label such as O1 counts that element's sites, in the structure's order.", "The formation energy is relative to bcc Ba, fcc Sr (ferromagnetic in r²SCAN, unlike the real metal; the moments lower that metal by about 8 meV per Sr atom), hcp Ru and O₂ molecules.", "Without a U, r²SCAN can turn an insulating oxide or halide with moments into a metal.", "The calculation leaves out spin–orbit coupling, which is strong on Ru, and can change or remove the moments, and with them the order and any gap.", "r²SCAN can give a metal moments that are too large, or that the real one lacks, and can choose the wrong order."], "caution": "Some of these results are doubtful; see the notes after them.", "values": {"formation_energy_eV_per_atom": -2.347, "energy_above_hull_meV_per_atom": 2, "cohesive_energy_eV_per_atom": 5.27, "band_gap_eV": 0.0, "states_at_fermi_level_per_eV_per_atom": 0.53, "unenhanced_sommerfeld_coefficient_mJ_per_K2_per_mol_of_atoms": 1.24, "density_g_per_cm3": 5.99, "volume_Å3_per_atom": 15.51, "magnetic_order": "ferromagnetic", "kind_of_order_is_decided_in_this_method": false, "net_moment_μB_per_formula_unit": 2.0, "dimensions_of_bonding": 3, "is_polar": false, "nearest_neighbours_Å": {"Ru–O": 1.9, "Sr–O": 2.4, "Ba–O": 2.77}, "neighbours": {"Ba": "12 O (4 at 2.77, 4 at 3.00 and 4 at 3.35 Å) [distorted BaO₁₂ cuboctahedron]", "Sr": "6 O at 2.40 Å [SrO₆ octahedron]", "Ru": "6 O (4 at 1.90 and 2 at 1.95 Å) [RuO₆ octahedron]", "O1": "1 Ru at 1.95 Å, 1 Sr at 2.40 Å and 4 Ba at 3.00 Å", "O2": "1 Ru at 1.90 Å, 1 Sr at 2.40 Å and 4 Ba (2 at 2.77 and 2 at 3.35 Å)"}, "shortest_distances_of_other_pairs_Å": {"Ba–Sr": 3.69, "Ba–Ru": 3.69}, "lowest_mixture_of_other_formulas": [{"formula": "Ba3SrRu2O9", "space_group": "C2/c", "share_of_atoms": 0.75, "formation_energy_eV_per_atom": -2.318, "structure_is_from": "the Materials Project"}, {"formula": "BaO2", "space_group": "I4/mmm", "share_of_atoms": 0.15, "formation_energy_eV_per_atom": -2.087, "structure_is_from": "the Materials Project"}, {"formula": "SrO", "space_group": "Fm-3m", "share_of_atoms": 0.1, "formation_energy_eV_per_atom": -2.976, "structure_is_from": "the Materials Project"}], "energy_above_that_mixture_meV_per_atom": 2}, "structure": {"cell": {"a": 5.974, "c": 8.695}, "sites": [["Ba", "4d", 0, 0.5, 0.25], ["Sr", "2a", 0, 0, 0], ["Ru", "2b", 0, 0, 0.5], ["O", "4e", 0, 0, 0.276], ["O", "8h", 0.2306, 0.3295, 0]], "relaxed_in": "r²SCAN", "before_relaxation": {"source": "a guess, made by putting other elements into another crystal's structure, and relaxing or resizing it with learned potentials", "space_group": "R-3", "cell": {"a": 6.09, "c": 14.525}, "sites": [["Ba", "6c", 0, 0, 0.2527], ["Sr", "3a", 0, 0, 0], ["Ru", "3b", 0, 0, 0.5], ["O", "18f", 0.042, 0.4661, 0.2426]]}}, "notes_on_the_results": {"notes": ["The crystal's relaxation began in space group R-3 with 10 atoms in the primitive cell, and didn't keep that symmetry, though it ended within 0.03 Å of some that it had lacked.", "Through its 12 O, Ba shares faces with 6 Ba, 4 Sr and 4 Ru, and corners with 12 Ba. Through its 6 O, Sr shares faces with 8 Ba, and corners with 6 Ru. Through its 6 O, Ru shares faces with 8 Ba, and corners with 6 Sr.", "Another structure of this formula, one built by analogy with a form of Ba₂SrReO₆, in space group R-3, lies 1 meV per atom above the crystal, which counts as a tie, and has nearly the same volume.", "The relaxed crystal is itself among the listed phases, one built by analogy with a form of Ba₂SrOsO₆.", "The magnetic order is undecided, since the lowest states are too close to rank with confidence."]}, "run_times": {"relaxation_and_ground_state": ["The learned potential PET-MAD, first guess at the structure, which DFT may not use (10 atoms): 21 s on 4 vCPUs (AMD EPYC).", "r²SCAN single point, 8 runs (10 atoms): from 7 s (5×5×5 k-mesh, light settings) to 19 s (80 k-points, spin-polarised, light settings) on 4 vCPUs (AMD EPYC), summing to 81 s.", "r²SCAN single point, 10 runs (spin-polarised): from 8 s (20 atoms, 64 k-points, light settings) to 3.3 min (40 atoms, 192 k-points) on 16 vCPUs (AMD EPYC), summing to 7.6 min.", "r²SCAN relaxation, 8 runs (spin-polarised): from 17 s (10 atoms, 7×7×7 k-mesh, 4 steps) to 3.3 min (40 atoms, 72 k-points, 11 steps) on 16 vCPUs (AMD EPYC), summing to 9.8 min.", "r²SCAN single point with band energies, 3 runs (10 atoms, 576 k-points, spin-polarised): from 33 s (bands at 30 k-points) to 52 s (bands at 722 k-points) on 16 vCPUs (AMD EPYC), summing to 2.0 min.", "Together these used 5.3 vCPU-hours."]}}